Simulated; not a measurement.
{"formula": "Sr2Pd3GaGe4", "space_group": "P-4m2", "property": "electric field gradients and quadrupole couplings", "method": {"name": "r²SCAN", "program": "our DFT code", "known_error": "In our tests on 74 crystals, 83 quadrupole couplings of various elements lay typically 10% from the measured ones, and within 25% four times in five, though small ones can be far off."}, "notes": ["The gradients are for atoms at rest. Vzz is the tensor's principal value of largest size. A coupling is the size of eQVzz/h, for the isotope's tabulated quadrupole moment Q (Stone, IAEA, INDC(NDS)-0833, 2021). A site's number counts its element's sites in the structure's order."], "caution": "Some of these results are doubtful; see the notes after them.", "structure": {"cell": {"a": 4.338, "c": 10.603}, "sites": [["Sr", "2g", 0, 0.5, 0.2529], ["Pd", "1a", 0, 0, 0], ["Pd", "2g", 0, 0.5, 0.6249], ["Ga", "1b", 0.5, 0.5, 0], ["Ge", "1c", 0.5, 0.5, 0.5], ["Ge", "1d", 0, 0, 0.5], ["Ge", "2g", 0, 0.5, 0.8626]], "relaxed_in": "r²SCAN", "starting_structure": "a calculated one from the Alexandria database"}, "values": {"sites": {"Sr": {"Vzz_1e21_V_per_m2": 2.67, "asymmetry": 0.68, "isotope": "87Sr", "quadrupole_coupling_size_MHz": 19.7, "highest_NQR_line_MHz": 3.15}, "Pd1": {"Vzz_1e21_V_per_m2": -1.51, "asymmetry": 0.0, "isotope": "105Pd", "quadrupole_coupling_size_MHz": 24.1, "highest_NQR_line_MHz": 7.22}, "Pd2": {"Vzz_1e21_V_per_m2": -2.34, "asymmetry": 0.12, "isotope": "105Pd", "quadrupole_coupling_size_MHz": 37.4, "highest_NQR_line_MHz": 11.2}, "Ga": {"Vzz_1e21_V_per_m2": -4.09, "asymmetry": 0.0, "Vzz_axis": "along c", "isotope": "69Ga", "quadrupole_coupling_size_MHz": 16.9, "highest_NQR_line_MHz": 8.45}, "Ge1": {"Vzz_1e21_V_per_m2": -9.56, "asymmetry": 0.0, "isotope": "73Ge", "quadrupole_coupling_size_MHz": 45.3, "highest_NQR_line_MHz": 7.55}, "Ge2": {"Vzz_1e21_V_per_m2": -7.84, "asymmetry": 0.0, "isotope": "73Ge", "quadrupole_coupling_size_MHz": 37.2, "highest_NQR_line_MHz": 6.19}, "Ge3": {"Vzz_1e21_V_per_m2": 2.48, "asymmetry": 0.81, "isotope": "73Ge", "quadrupole_coupling_size_MHz": 11.7, "highest_NQR_line_MHz": 1.85}}}, "ground_state": {"method": "r²SCAN", "program": "our DFT code", "energy_above_hull_meV_per_atom": 32, "magnetic_order": "none"}, "notes_on_the_results": {"notes": ["By Löwdin's projections, Ga's p orbital along the axis of Vzz holds 0.74 electrons, and the two across it 0.68 each on average. These counts move charge from anions to cations, so they compare only between sites with like neighbours, and to about 0.03 electron. In our tests an imbalance of under 0.2 electron followed the gradient poorly.", "The gradient at Pd1 and Pd2 is what is left of large parts that cancel. In our repeats of gradients over 0.3 × 10²¹ V/m² that passed our other checks, our DFT code's and VASP's sizes differed by over a quarter at 3 of 36 sites of Pd and 12 of 55 of Pt.", "At Sr, Pd1, Pd2, Ge1, Ge2 and Ge3, a coarser mesh of k-points may change the gradient by up to a quarter, or by 0.04 × 10²¹ V/m² where it is small.", "Where the asymmetry is near 1, Vzz's sign and axis say little."]}, "run_times": {"this_property": ["Our DFT code, r²SCAN single point with electric field gradients, 2 runs (10 atoms): 19 s (968 k-points) and 22 s (1,960 k-points) on 16 vCPUs (AMD EPYC).", "Our DFT code, r²SCAN single point (10 atoms, 432 k-points): 40 s on 4 vCPUs (AMD EPYC).", "Together these used 14 vCPU-minutes."]}}